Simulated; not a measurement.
{"material": "amorphous SiO₂/largely crystalline HfO₂ with an oxide layer of 75% Zr and 25% Lu", "family": "dipole layers between amorphous silica and largely crystalline hafnia", "design": {"dopant": "Zr", "codopant": "Lu", "share": 25}, "added_cations_1e14_per_cm2": {"Lu": 1.81, "Zr": 5.44}, "method": "Learned potentials made this structure. NEP89 quenched the two films, and PET-MAD relaxed them, and then, with every mass set to 25 u, melted the middle of the stack at 5000 K, held it at 3200 K for 4.5 ps, cooled it to 1400 K in 9 ps and then to 100 K, and relaxed it. r²SCAN at 500 eV (PAW, Γ point, dipole correction) then relaxed it for up to 12 steps, towards 0.12 eV/Å. Atoms tagged 0 stayed where the potentials put them, and those tagged 2 moved as one body. The undoped stacks' and crystalline oxides' values were calculated beforehand in the DFT code, with the same PAW files. A threshold shift is the vacuum step of a blank, which is the same stack with a layer of HfO₂, less this stack's.", "check_against_measurements": "This method missed its check: for six elements, differences between mean shifts were 0.32 V off, where 0.25 was allowed and predicting no change gives 0.44. That supports a large change's direction, and not its size. The other quantities are unchecked. No measured shift was compared for Lu. No measured shift was compared for Zr.", "limits": "There is no silicon channel, gate metal or fixed charge, and the layer was put at the interface by hand. The potentials have no explicit long-range electrostatics. PET-MAD's energies favour large dipoles more than r²SCAN's do, so it probably exaggerates differences between layers. The slab's free faces can set its gap. The melt's height is fixed by an assumed volume for each oxide, which the added thickness mostly repeats.", "note": "This is one small glass. Its step scatters from glass to glass by 0.6 to 1.2 V, depending on the layer, so only the mean of many is a prediction. A state's shares are as the DFT code divides it among the atoms, and another division would give other shares.", "zero_of_the_shifts": "The blank only adds HfO₂ to HfO₂, which should shift nothing, yet its vacuum step lies 0.26 ± 0.05 V from that of the stack with no layer, for an unknown cause. So the zero of these shifts is unsure by about that much, and those from the blank were mostly more negative than the measured ones. This layer's mean shift is negative from the blank and positive from the stack with no layer, so the calculation doesn't show which way it moves a threshold.", "threshold_shift_of_all_cells_V": {"mean": -0.093, "standard_error": 0.061, "cells": 127, "mean_from_the_stack_with_no_layer": 0.165}, "r2SCAN": {"vacuum_step_hafnia_less_silica_eV": -1.259, "slab_gap_eV": 4.187, "highest_filled_state_shares": {"O": 0.96, "Si": 0.0, "Hf": 0.04, "Zr": 0.01, "Lu": 0.0}, "lowest_empty_state_shares": {"O": 0.4, "Si": 0.0, "Hf": 0.58, "Zr": 0.01, "Lu": 0.0}, "threshold_shift_V": -0.349, "largest_force_left_eV_per_angstrom": 0.045, "dopants": {"Lu": {"effective_coordination_number": 4.09, "oxygen_bond_angstrom": 2.151, "share_of_its_oxygens_on_Si": 0.56, "share_of_its_oxygens_on_Hf": 0.33}, "Zr": {"effective_coordination_number": 4.77, "oxygen_bond_angstrom": 2.038, "share_of_its_oxygens_on_Si": 0.46, "share_of_its_oxygens_on_Hf": 0.46}}, "Si_O_Si_bridges": 41, "oxygens_on_one_Si": 14, "O_O_bonds": 0}, "structure_from_the_learned_potentials": {"cell_angstrom": [10.5, 10.5, 29.0], "elements": "O O O Si O Si O Si O O O Si Si O Si O Si O O Si O O O Si Si O O O Si Si O Si O Si O Si O Si O Si O O Si O Si O O O O Si O O O O O O O O O O Si O Si O Si O O O O O Si O Hf Hf O Hf O O O O O O Hf O Hf Hf O Hf O Hf O O O O O Hf Hf Hf O O Hf O Hf O O O O Hf Hf O O O Hf O O O Hf O O Hf O O O Hf O O O O O O Hf O Hf O O O Hf O O Hf O O Hf O O O O Zr Lu O O O O Zr O Zr O Zr Lu Zr O O Zr O O O O", "tags": "11101001101000111110100100000011100101010110010010110101001111001000111022211212212212111122111211121212112121212212112221222121211121221212122111111111111111111111111", "positions_angstrom": [[2.326, 5.6, 9.774], [3.557, 10.322, 12.156], [4.391, 0.268, 9.755], [3.048, 6.274, 8.499], [5.786, 5.927, 9.922], [3.704, 4.766, 6.033], [3.866, 1.414, 7.544], [9.179, 0.899, 14.062], [4.255, 2.259, 11.478], [5.513, 8.206, 5.419], [7.966, 6.755, 10.933], [8.765, 9.824, 6.352], [5.03, 0.634, 8.361], [2.208, 0.648, 5.595], [4.612, 0.727, 11.26], [10.498, 1.499, 14.887], [5.662, 7.292, 9.066], [8.446, 9.541, 11.059], [8.476, 1.48, 9.912], [8.962, 6.721, 6.543], [7.792, 1.58, 14.497], [8.94, 5.704, 7.822], [10.147, 10.12, 5.507], [2.71, 4.827, 14.28], [7.987, 1.631, 8.338], [7.657, 6.452, 5.572], [0.04, 3.918, 8.98], [5.44, 9.821, 7.469], [5.764, 9.775, 5.862], [8.961, 4.293, 8.619], [4.078, 7.91, 11.946], [1.115, 7.479, 13.727], [2.26, 9.108, 10.103], [3.611, 1.467, 5.944], [2.461, 5.691, 5.43], [6.858, 9.154, 11.3], [8.666, 0.412, 7.541], [9.292, 0.473, 10.882], [1.766, 6.825, 7.677], [0.885, 9.435, 9.229], [6.324, 6.992, 7.616], [7.971, 4.382, 9.91], [2.839, 2.91, 12.059], [6.371, 1.542, 8.411], [6.106, 6.777, 6.011], [1.695, 8.762, 12.738], [8.414, 3.063, 7.689], [5.112, 5.533, 5.608], [10.462, 8.152, 9.519], [1.471, 6.856, 6.068], [6.25, 8.572, 9.906], [0.191, 0.149, 10.115], [4.819, 0.511, 5.267], [1.808, 3.781, 15.081], [8.879, 8.308, 6.948], [1.841, 3.368, 10.866], [3.632, 4.993, 7.654], [3.628, 3.132, 5.621], [3.398, 4.134, 12.97], [8.922, 3.352, 16.266], [2.902, 8.866, 11.563], [6.635, 8.399, 12.699], [1.202, 9.896, 6.014], [1.726, 8.403, 5.534], [7.05, 5.401, 10.819], [1.096, 9.805, 7.618], [4.09, 7.516, 8.697], [7.354, 10.024, 5.535], [9.512, 0.992, 12.428], [0.113, 5.484, 11.041], [1.079, 4.581, 10.116], [10.402, 6.494, 5.801], [4.158, 9.401, 23.299], [9.415, 9.396, 23.311], [5.305, 0.648, 23.733], [7.629, 9.46, 19.4], [1.73, 4.123, 20.087], [0.379, 2.396, 21.915], [0.75, 9.062, 17.716], [5.631, 5.9, 21.914], [5.301, 4.15, 23.728], [9.108, 7.402, 16.71], [4.154, 5.897, 23.298], [8.161, 2.396, 21.728], [3.823, 0.486, 16.872], [1.496, 0.648, 22.197], [3.96, 0.752, 19.091], [2.279, 2.305, 19.198], [9.376, 4.187, 20.176], [9.033, 6.084, 19.778], [0.382, 9.397, 21.916], [8.156, 5.899, 21.728], [1.544, 0.563, 20.082], [6.292, 4.108, 20.051], [4.596, 7.597, 14.659], [1.491, 7.646, 22.193], [7.119, 2.499, 16.116], [5.613, 2.259, 19.156], [7.035, 7.317, 20.072], [2.865, 0.652, 23.672], [3.836, 9.128, 19.574], [0.058, 7.642, 23.726], [2.246, 5.969, 19.501], [5.301, 7.648, 23.73], [7.491, 2.526, 18.22], [9.322, 0.353, 19.58], [8.119, 0.648, 23.69], [5.882, 5.931, 19.241], [4.156, 2.397, 23.301], [4.118, 6.936, 19.514], [2.904, 5.894, 21.71], [7.846, 5.546, 18.25], [1.492, 4.146, 22.194], [2.91, 9.408, 21.711], [5.568, 6.326, 17.312], [5.636, 9.4, 21.92], [9.008, 2.395, 19.543], [3.968, 3.387, 18.922], [2.862, 4.149, 23.667], [9.413, 2.393, 23.311], [0.376, 5.895, 21.911], [1.893, 6.085, 13.628], [8.116, 7.648, 23.684], [6.746, 4.148, 22.21], [0.058, 4.144, 23.729], [10.416, 5.253, 16.233], [2.909, 2.395, 21.71], [5.417, 1.708, 17.04], [2.862, 7.65, 23.662], [3.583, 9.015, 17.504], [0.316, 9.483, 19.528], [9.323, 8.175, 19.727], [9.41, 5.894, 23.31], [6.763, 0.797, 20.112], [8.115, 4.147, 23.684], [8.165, 9.405, 21.728], [8.362, 5.482, 16.303], [0.062, 0.645, 23.731], [1.776, 7.925, 20.098], [6.751, 0.649, 22.214], [9.203, 9.829, 14.482], [5.635, 2.398, 21.92], [6.746, 7.649, 22.211], [3.512, 10.462, 14.942], [10.13, 7.376, 13.145], [6.19, 9.71, 15.201], [6.063, 0.118, 11.705], [7.923, 8.787, 15.654], [1.65, 0.245, 14.024], [0.24, 2.609, 18.359], [6.681, 4.296, 15.507], [3.931, 5.33, 15.208], [7.41, 6.8, 15.022], [4.006, 7.088, 16.534], [6.588, 4.923, 12.258], [0.413, 3.125, 16.323], [5.648, 9.152, 19.172], [0.558, 7.199, 16.966], [5.848, 5.715, 14.043], [9.789, 7.243, 11.166], [2.432, 6.231, 17.462], [0.316, 6.194, 18.838], [5.02, 9.218, 13.708], [1.333, 8.066, 15.21], [7.835, 9.622, 17.459], [2.05, 1.833, 12.912], [2.297, 1.713, 17.136]]}, "structure_after_r2SCAN": {"cell_angstrom": [10.5, 10.5, 29.0], "elements": "O O O Si O Si O Si O O O Si Si O Si O Si O O Si O O O Si Si O O O Si Si O Si O Si O Si O Si O Si O O Si O Si O O O O Si O O O O O O O O O O Si O Si O Si O O O O O Si O Hf Hf O Hf O O O O O O Hf O Hf Hf O Hf O Hf O O O O O Hf Hf Hf O O Hf O Hf O O O O Hf Hf O O O Hf O O O Hf O O Hf O O O Hf O O O O O O Hf O Hf O O O Hf O O Hf O O Hf O O O O Zr Lu O O O O Zr O Zr O Zr Lu Zr O O Zr O O O O", "tags": "11101001101000111110100100000011100101010110010010110101001111001000111022211212212212111122111211121212112121212212112221222121211121221212122111111111111111111111111", "positions_angstrom": [[2.319, 5.614, 9.775], [3.454, 10.283, 12.057], [4.369, 0.216, 9.722], [3.048, 6.274, 8.499], [5.768, 5.9, 9.886], [3.704, 4.766, 6.033], [3.866, 1.414, 7.544], [9.16, 0.882, 13.933], [4.239, 2.224, 11.432], [5.513, 8.206, 5.419], [7.928, 6.727, 10.923], [8.765, 9.824, 6.352], [5.03, 0.634, 8.361], [2.208, 0.648, 5.595], [4.555, 0.689, 11.22], [10.455, 1.482, 14.772], [5.656, 7.282, 9.06], [8.42, 9.55, 11.034], [8.477, 1.484, 9.898], [8.962, 6.721, 6.543], [7.754, 1.544, 14.293], [8.94, 5.704, 7.822], [10.147, 10.12, 5.507], [2.679, 4.817, 14.167], [7.987, 1.631, 8.338], [7.657, 6.452, 5.572], [0.04, 3.918, 8.98], [5.44, 9.821, 7.469], [5.764, 9.775, 5.862], [8.961, 4.293, 8.619], [4.088, 7.894, 11.833], [1.092, 7.427, 13.589], [2.264, 9.058, 9.978], [3.611, 1.467, 5.944], [2.461, 5.691, 5.43], [6.841, 9.14, 11.288], [8.666, 0.412, 7.541], [9.298, 0.452, 10.823], [1.766, 6.825, 7.677], [0.861, 9.391, 9.188], [6.324, 6.992, 7.616], [7.968, 4.363, 9.896], [2.835, 2.897, 12.002], [6.371, 1.542, 8.411], [6.106, 6.777, 6.011], [1.611, 8.65, 12.517], [8.414, 3.063, 7.689], [5.112, 5.533, 5.608], [10.421, 8.125, 9.482], [1.471, 6.856, 6.068], [6.256, 8.56, 9.889], [0.189, 0.11, 10.07], [4.819, 0.511, 5.267], [1.779, 3.754, 14.927], [8.879, 8.308, 6.948], [1.846, 3.362, 10.811], [3.632, 4.993, 7.654], [3.628, 3.132, 5.621], [3.429, 4.122, 12.89], [8.861, 3.367, 16.016], [2.882, 8.803, 11.434], [6.635, 8.406, 12.694], [1.202, 9.896, 6.014], [1.726, 8.403, 5.534], [7.025, 5.367, 10.783], [1.096, 9.805, 7.618], [4.09, 7.516, 8.697], [7.354, 10.024, 5.535], [9.582, 0.994, 12.332], [0.1, 5.488, 11.025], [1.074, 4.589, 10.102], [10.402, 6.494, 5.801], [4.105, 9.424, 23.024], [9.362, 9.42, 23.037], [5.252, 0.671, 23.458], [7.584, 9.472, 19.129], [1.676, 4.143, 19.826], [0.326, 2.419, 21.64], [0.66, 9.085, 17.436], [5.578, 5.923, 21.64], [5.248, 4.174, 23.454], [9.032, 7.4, 16.469], [4.101, 5.921, 23.024], [8.108, 2.42, 21.454], [3.78, 0.519, 16.664], [1.443, 0.671, 21.922], [3.928, 0.785, 18.869], [2.241, 2.334, 18.962], [9.34, 4.205, 19.939], [8.988, 6.095, 19.523], [0.329, 9.421, 21.641], [8.103, 5.923, 21.453], [1.514, 0.572, 19.814], [6.264, 4.128, 19.793], [4.519, 7.623, 14.545], [1.438, 7.67, 21.918], [7.067, 2.498, 15.892], [5.57, 2.286, 18.9], [6.979, 7.336, 19.797], [2.812, 0.676, 23.397], [3.787, 9.171, 19.344], [0.005, 7.666, 23.452], [2.192, 5.984, 19.239], [5.248, 7.672, 23.455], [7.452, 2.544, 17.968], [9.271, 0.374, 19.316], [8.066, 0.672, 23.415], [5.859, 5.942, 18.952], [4.103, 2.421, 23.026], [4.07, 6.942, 19.155], [2.851, 5.918, 21.435], [7.813, 5.544, 18.004], [1.439, 4.169, 21.919], [2.857, 9.432, 21.437], [5.591, 6.378, 17.033], [5.583, 9.424, 21.645], [8.948, 2.417, 19.31], [3.927, 3.428, 18.673], [2.808, 4.173, 23.393], [9.36, 2.417, 23.036], [0.323, 5.918, 21.636], [1.856, 6.033, 13.45], [8.063, 7.672, 23.41], [6.693, 4.172, 21.936], [0.005, 4.168, 23.454], [10.358, 5.269, 15.975], [2.856, 2.419, 21.436], [5.356, 1.749, 16.807], [2.809, 7.673, 23.387], [3.498, 9.062, 17.305], [0.262, 9.513, 19.248], [9.283, 8.19, 19.466], [9.357, 5.918, 23.035], [6.722, 0.828, 19.845], [8.062, 4.171, 23.41], [8.112, 9.429, 21.454], [8.304, 5.472, 16.049], [0.009, 0.668, 23.457], [1.73, 7.946, 19.828], [6.698, 0.673, 21.939], [9.194, 9.805, 14.305], [5.582, 2.422, 21.646], [6.693, 7.672, 21.936], [3.436, 10.454, 14.758], [10.062, 7.329, 13.129], [6.102, 9.755, 15.092], [5.994, 0.08, 11.692], [7.845, 8.754, 15.398], [1.555, 0.181, 13.86], [0.186, 2.619, 18.141], [6.596, 4.285, 15.312], [3.86, 5.358, 15.106], [7.353, 6.78, 14.787], [3.946, 7.13, 16.416], [6.542, 4.841, 12.19], [0.347, 3.135, 16.125], [5.598, 9.182, 18.932], [0.476, 7.204, 16.736], [5.736, 5.719, 13.906], [9.747, 7.234, 11.141], [2.342, 6.235, 17.22], [0.266, 6.204, 18.596], [4.939, 9.242, 13.617], [1.388, 8.062, 15.031], [7.801, 9.616, 17.201], [2.035, 1.834, 12.856], [2.259, 1.726, 16.926]]}, "run_times": ["melt and quench of 2 cells with the learned potential PET-MAD, 64 runs (167 atoms): 2,313 to 8,141 s each on 4 vCPUs (AMD EPYC, Intel Xeon).", "r²SCAN relaxation, 128 runs (167 atoms): 123 to 738 s each on 16 vCPUs (AMD EPYC, Intel Xeon).", "HSE06 single point, 4 runs (167 atoms): 659 to 696 s each on 16 vCPUs (AMD EPYC)."]}